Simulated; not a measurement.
{"formula": "Ca2Ga2SiO6(OH)2", "space_group": "I-42m", "property": "infrared spectrum", "method": {"name": "r²SCAN, from the harmonic vibrations at Γ and the Born charges", "program": "dft", "known_error": "In our tests of r²SCAN on 200 measured infrared and Raman lines of 41 crystals, half of the frequencies were within 1.6% and nine in ten within 7%, soft ones worst, but no intensity was compared with a measurement."}, "notes": ["By symmetry, the optical modes are 12A1 + 9B1, seen in Raman spectra alone; 13B2 + 22E, seen in both Raman and infrared spectra; and 9A2, seen in neither.", "Only a few kinds of bond are examined in naming a mode's motion, so it may also stretch others.", "The lines are at their harmonic, transverse frequencies. Stability away from Γ wasn't calculated. Intensities are areas, averaged over directions and for a mole of the formula as it's written. A relative one has the largest as 100, and is null where symmetry forbids the line. Brackets give the direction of the field that is absorbed. Only the main shares of the kinetic energy are given.", "Harmonic stretches of bonds to H lie several per cent above the real ones.", "The remaining notes are on the crystal's structure and ground state.", "The gap in r²SCAN is typically 20 to 30% too narrow, by our tests."], "caution": "Some of these results are doubtful; see the notes after them.", "structure": {"cell": {"a": 8.935, "c": 8.91}, "sites": [["Ca", "8i", 0.1399, 0.1399, 0.3576], ["Ga", "8f", 0.2559, 0, 0], ["H", "8i", 0.1845, 0.1845, 0.6591], ["Si", "4d", 0, 0.5, 0.25], ["O", "8i", 0.1145, 0.1145, 0.6172], ["O", "8i", 0.1497, 0.1497, 0.0896], ["O", "16j", 0.0867, 0.3763, 0.8536]], "relaxed_in": "r²SCAN", "starting_structure": "a calculated one from the Materials Project"}, "values": {"infrared_active_lines": 35, "strongest_line_cm-1": 745, "its_intensity_km_per_mol": 1223, "total_intensity_km_per_mol": 8513, "highest_polar_longitudinal_frequency_cm-1": 3829, "lines": [{"frequency_cm-1": 69, "symmetry": "E (⊥ c)", "relative_intensity": 0, "raman_active": true, "kinetic_energy": "Ca 53%, O 28%"}, {"frequency_cm-1": 86, "symmetry": "A2", "relative_intensity": null, "raman_active": false, "kinetic_energy": "Ca 37%, Ga 37%, O 24%"}, {"frequency_cm-1": 122, "symmetry": "B1", "relative_intensity": null, "raman_active": true, "kinetic_energy": "Ga 77%"}, {"frequency_cm-1": 142, "symmetry": "E (⊥ c)", "relative_intensity": 2, "raman_active": true, "kinetic_energy": "Ga 36%, O 34%, Ca 28%"}, {"frequency_cm-1": 143, "symmetry": "B2 (∥ c)", "relative_intensity": 1, "raman_active": true, "kinetic_energy": "O 60%, Ga 23%"}, {"frequency_cm-1": 146, "symmetry": "A2", "relative_intensity": null, "raman_active": false, "kinetic_energy": "Ga 57%, Ca 24%, O 18%"}, {"frequency_cm-1": 153, "symmetry": "E (⊥ c)", "relative_intensity": 1, "raman_active": true, "kinetic_energy": "O 36%, Ga 34%, Ca 23%"}, {"frequency_cm-1": 154, "symmetry": "B2 (∥ c)", "relative_intensity": 2, "raman_active": true, "kinetic_energy": "O 45%, Ca 34%, Ga 15%"}, {"frequency_cm-1": 170, "symmetry": "E (⊥ c)", "relative_intensity": 0, "raman_active": true, "kinetic_energy": "O 71%, Ca 16%"}, {"frequency_cm-1": 180, "symmetry": "A1", "relative_intensity": null, "raman_active": true, "kinetic_energy": "Ca 75%"}, {"frequency_cm-1": 184, "symmetry": "E (⊥ c)", "relative_intensity": 0, "raman_active": true, "kinetic_energy": "O 67%, Ga 24%"}, {"frequency_cm-1": 193, "symmetry": "B1", "relative_intensity": null, "raman_active": true, "kinetic_energy": "Ca 86%"}, {"frequency_cm-1": 199, "symmetry": "E (⊥ c)", "relative_intensity": 2, "raman_active": true, "kinetic_energy": "Ca 45%, O 32%, Ga 17%"}, {"frequency_cm-1": 204, "symmetry": "B2 (∥ c)", "relative_intensity": 0, "raman_active": true, "kinetic_energy": "Ca 65%, O 20%"}, {"frequency_cm-1": 205, "symmetry": "A1", "relative_intensity": null, "raman_active": true, "kinetic_energy": "O 62%, Ga 37%"}, {"frequency_cm-1": 214, "symmetry": "A2", "relative_intensity": null, "raman_active": false, "kinetic_energy": "Ga 67%, O 20%"}, {"frequency_cm-1": 234, "symmetry": "E (⊥ c)", "relative_intensity": 64, "raman_active": true, "kinetic_energy": "O 80%"}, {"frequency_cm-1": 255, "symmetry": "A1", "relative_intensity": null, "raman_active": true, "kinetic_energy": "O 64%, Ca 33%"}, {"frequency_cm-1": 262, "symmetry": "B2 (∥ c)", "relative_intensity": 34, "raman_active": true, "kinetic_energy": "O 75%, Ga 18%"}, {"frequency_cm-1": 265, "symmetry": "B1", "relative_intensity": null, "raman_active": true, "kinetic_energy": "O 78%"}, {"frequency_cm-1": 270, "symmetry": "E (⊥ c)", "relative_intensity": 2, "raman_active": true, "kinetic_energy": "Ga 47%, O 29%, Ca 21%"}, {"frequency_cm-1": 276, "symmetry": "A2", "relative_intensity": null, "raman_active": false, "kinetic_energy": "O 91%"}, {"frequency_cm-1": 288, "symmetry": "B2 (∥ c)", "relative_intensity": 11, "raman_active": true, "kinetic_energy": "O 49%, Ga 37%"}, {"frequency_cm-1": 301, "symmetry": "E (⊥ c)", "relative_intensity": 0, "raman_active": true, "kinetic_energy": "O 66%, Ca 30%", "motion": "shifts OH groups"}, {"frequency_cm-1": 302, "symmetry": "A1", "relative_intensity": null, "raman_active": true, "kinetic_energy": "O 46%, Ca 41%"}, {"frequency_cm-1": 312, "symmetry": "A2", "relative_intensity": null, "raman_active": false, "kinetic_energy": "O 73%, Ca 24%", "motion": "shifts OH groups"}, {"frequency_cm-1": 312, "symmetry": "A1", "relative_intensity": null, "raman_active": true, "kinetic_energy": "O 66%, Ca 32%"}, {"frequency_cm-1": 321, "symmetry": "E (⊥ c)", "relative_intensity": 1, "raman_active": true, "kinetic_energy": "O 60%, Si 19%, Ga 16%"}, {"frequency_cm-1": 335, "symmetry": "B1", "relative_intensity": null, "raman_active": true, "kinetic_energy": "O 85%", "motion": "shifts OH groups"}, {"frequency_cm-1": 336, "symmetry": "E (⊥ c)", "relative_intensity": 34, "raman_active": true, "kinetic_energy": "O 62%, Si 20%"}, {"frequency_cm-1": 352, "symmetry": "B2 (∥ c)", "relative_intensity": 17, "raman_active": true, "kinetic_energy": "O 67%, Ca 24%", "motion": "shifts OH groups"}, {"frequency_cm-1": 357, "symmetry": "A1", "relative_intensity": null, "raman_active": true, "kinetic_energy": "O 66%, Ga 25%"}, {"frequency_cm-1": 372, "symmetry": "E (⊥ c)", "relative_intensity": 24, "raman_active": true, "kinetic_energy": "O 76%, Ca 18%", "motion": "shifts OH groups"}, {"frequency_cm-1": 385, "symmetry": "E (⊥ c)", "relative_intensity": 0, "raman_active": true, "kinetic_energy": "O 62%, Ca 24%"}, {"frequency_cm-1": 393, "symmetry": "B2 (∥ c)", "relative_intensity": 0, "raman_active": true, "kinetic_energy": "O 63%, Ca 26%", "motion": "shifts OH groups"}, {"frequency_cm-1": 395, "symmetry": "A1", "relative_intensity": null, "raman_active": true, "kinetic_energy": "O 80%", "motion": "shifts OH groups"}, {"frequency_cm-1": 460, "symmetry": "B2 (∥ c)", "relative_intensity": 21, "raman_active": true, "kinetic_energy": "O 64%, Si 35%"}, {"frequency_cm-1": 463, "symmetry": "A2", "relative_intensity": null, "raman_active": false, "kinetic_energy": "O 75%, Ga 16%"}, {"frequency_cm-1": 483, "symmetry": "B2 (∥ c)", "relative_intensity": 56, "raman_active": true, "kinetic_energy": "O 49%, H 28%, Ga 20%"}, {"frequency_cm-1": 488, "symmetry": "B1", "relative_intensity": null, "raman_active": true, "kinetic_energy": "O 58%, Si 27%"}, {"frequency_cm-1": 493, "symmetry": "E (⊥ c)", "relative_intensity": 11, "raman_active": true, "kinetic_energy": "O 79%"}, {"frequency_cm-1": 496, "symmetry": "A1", "relative_intensity": null, "raman_active": true, "kinetic_energy": "O 86%"}, {"frequency_cm-1": 504, "symmetry": "A1", "relative_intensity": null, "raman_active": true, "kinetic_energy": "O 97%"}, {"frequency_cm-1": 535, "symmetry": "E (⊥ c)", "relative_intensity": 78, "raman_active": true, "kinetic_energy": "H 67%, O 23%", "motion": "turns OH groups"}, {"frequency_cm-1": 541, "symmetry": "B1", "relative_intensity": null, "raman_active": true, "kinetic_energy": "O 87%"}, {"frequency_cm-1": 555, "symmetry": "B2 (∥ c)", "relative_intensity": 1, "raman_active": true, "kinetic_energy": "O 66%, H 15%"}, {"frequency_cm-1": 569, "symmetry": "E (⊥ c)", "relative_intensity": 19, "raman_active": true, "kinetic_energy": "H 76%, O 18%", "motion": "turns OH groups"}, {"frequency_cm-1": 577, "symmetry": "A1", "relative_intensity": null, "raman_active": true, "kinetic_energy": "H 83%, O 16%", "motion": "turns OH groups"}, {"frequency_cm-1": 577, "symmetry": "B1", "relative_intensity": null, "raman_active": true, "kinetic_energy": "H 84%", "motion": "turns OH groups"}, {"frequency_cm-1": 579, "symmetry": "A2", "relative_intensity": null, "raman_active": false, "kinetic_energy": "H 80%, O 15%", "motion": "turns OH groups"}, {"frequency_cm-1": 592, "symmetry": "B2 (∥ c)", "relative_intensity": 1, "raman_active": true, "kinetic_energy": "H 46%, O 40%"}, {"frequency_cm-1": 619, "symmetry": "E (⊥ c)", "relative_intensity": 0, "raman_active": true, "kinetic_energy": "O 70%, Si 21%"}, {"frequency_cm-1": 642, "symmetry": "E (⊥ c)", "relative_intensity": 5, "raman_active": true, "kinetic_energy": "O 55%, H 25%"}, {"frequency_cm-1": 730, "symmetry": "A2", "relative_intensity": null, "raman_active": false, "kinetic_energy": "O 87%"}, {"frequency_cm-1": 739, "symmetry": "B1", "relative_intensity": null, "raman_active": true, "kinetic_energy": "O 91%"}, {"frequency_cm-1": 745, "symmetry": "E (⊥ c)", "relative_intensity": 100, "raman_active": true, "kinetic_energy": "O 88%"}, {"frequency_cm-1": 893, "symmetry": "A1", "relative_intensity": null, "raman_active": true, "kinetic_energy": "O 98%", "motion": "stretches Si–O"}, {"frequency_cm-1": 895, "symmetry": "A2", "relative_intensity": null, "raman_active": false, "kinetic_energy": "O 97%", "motion": "stretches Si–O"}, {"frequency_cm-1": 906, "symmetry": "B2 (∥ c)", "relative_intensity": 86, "raman_active": true, "kinetic_energy": "O 62%, Si 37%", "motion": "stretches Si–O"}, {"frequency_cm-1": 916, "symmetry": "E (⊥ c)", "relative_intensity": 21, "raman_active": true, "kinetic_energy": "O 60%, Si 39%", "motion": "stretches Si–O"}, {"frequency_cm-1": 943, "symmetry": "B1", "relative_intensity": null, "raman_active": true, "kinetic_energy": "O 64%, Si 36%", "motion": "stretches Si–O"}, {"frequency_cm-1": 957, "symmetry": "E (⊥ c)", "relative_intensity": 64, "raman_active": true, "kinetic_energy": "O 64%, Si 34%", "motion": "stretches Si–O"}, {"frequency_cm-1": 3826, "symmetry": "A1", "relative_intensity": null, "raman_active": true, "kinetic_energy": "H 94%", "motion": "stretches O–H"}, {"frequency_cm-1": 3826, "symmetry": "B2 (∥ c)", "relative_intensity": 0, "raman_active": true, "kinetic_energy": "H 94%", "motion": "stretches O–H"}, {"frequency_cm-1": 3826, "symmetry": "E (⊥ c)", "relative_intensity": 34, "raman_active": true, "kinetic_energy": "H 94%", "motion": "stretches O–H"}]}, "ground_state": {"method": "r²SCAN", "program": "dft", "energy_above_hull_meV_per_atom": 0, "magnetic_order": "none"}, "notes_on_the_results": {"notes": ["The second strongest line, at 906 cm⁻¹, is 86% as strong as the strongest, so a small error could make them change places.", "The Born charges, as means over directions and each element's atoms, are 2.36 for Ca, 2.76 for Ga, 0.41 for H, 3.17 for Si and −1.78 for O. A line's dipole needn't follow from the mean Born charges, since their principal values run from −2.64 to −1.26 for O.", "The remaining notes are on the crystal's structure and ground state.", "The crystal's relaxation began in space group I-4 with 30 atoms in the primitive cell, and ended within 0.03 Å of the higher symmetry of space group I-42m."]}, "run_times": {"this_property": ["r²SCAN DFPT Γ-point phonons, permittivity and Born charges with their ground state (30 atoms, 3×3×3 k-mesh, further k-points of its own for the field's response): 64 s on 16 vCPUs (AMD EPYC)."]}}